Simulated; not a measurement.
{"fragment": "CH3CH(CH3)OH", "formula": "C3H8O", "face": "Ni(111)", "about": "Part of a network of reactions for the thermal atomic layer deposition of Ni on itself. The slab was cut from the crystal at rev-vdW-DF2's lattice (a = 3.497 Å), and is 6.1 Å thick, with its lowest 50% of atoms held. It's a magnet in rev-vdW-DF2, with up to 0.7 μB on an atom, and the learned potentials that proposed its structures take no spin. In rev-vdW-DF2's tests of this slab with Cl, CO and an adatom, a finer k-mesh than the energies' moved an energy of adsorption by up to 0.01 eV (0.8%), a wider cell (where the site was the same) by 0.007 eV (0.4%), and more held layers by 0.01 eV (0.6%), where the percentages are of those energies' mean size. r²SCAN+rVV10 makes the clean slab a stronger magnet than rev-vdW-DF2 does (0.81 μB an atom against 0.65), and can stand apart on it: counted from CH₄ and H₂, it puts a C atom 0.48 eV higher, against at most 0.13 on the pure metals without spin.", "method": "Plane-wave PAW DFT. rev-vdW-DF2 made the structures and vibrations, from starts that learned potentials proposed, and r²SCAN+rVV10, optB88-vdW and RPBE are single points on those structures. optB88-vdW is close kin to rev-vdW-DF2, so their agreement shows little, and RPBE has no dispersion, so it binds large fragments too weakly. A star marks what is adsorbed. Each fragment is alone in its cell on a clean face, where a film that grows is crowded and rough. Energies are electronic, with no zero-point energy unless they say so. The slab is Ni64, with its lowest 32 atoms held, in a cell of 0.85 nm² by 25 Å, with a dipole correction. Its k-mesh is 2×2 shifted for structures and 3×3 shifted for energies, which are extrapolated from a Gaussian smearing of 0.2 eV. Each energy had a search for lower electronic states. rev-vdW-DF2's also tested for a magnet, and the other methods have spin only where it found one. Free molecules and solids were relaxed in rev-vdW-DF2 too, in cells and meshes of their own, and each method has one cutoff for them and the slab. Atoms count as bonded within 1.22 times the sum of their covalent radii plus 0.1 Å, and hollows of different stacking aren't told apart. Wavenumbers are with the slab held still, so by the reduced mass the stretch of a bond to one of its atoms is too low, by up to about half where that atom is much the lighter.", "search": "The learned potential PET-MAD relaxed 112 starts, which were made by docking it at random sites. It then tried 64 changes to the lowest. Another learned potential relaxed 144 more starts. DFT relaxed 5 of the proposed structures.", "known_errors": ["Against 9 binding energies of H, O and small molecules on Ru, Rh and Ir, derived from measurements, the mean absolute error was 0.33 eV (29% of the mean size) in rev-vdW-DF2, 0.49 (43%) in r²SCAN+rVV10, 0.33 (29%) in optB88-vdW and 0.29 (25%) in RPBE. In rev-vdW-DF2, all of them were too strong. RPBE's error is mostly that of NH₃ and two alkanes, which it binds too weakly or not at all. In rev-vdW-DF2, 7 differences between them of over 0.2 eV (0.61 on average) were 25% off, and 100% had the right sign. So rev-vdW-DF2 missed our pass mark (0.2 eV and 25%, with differences under 50% off and 85% right in sign). Trends between faces are barely tested. No measured case had a halogen, a precursor or a large ligand, or was on Mo or a compound.", "A random 75 early fragments were searched again, about three times as hard and from another seed. In rev-vdW-DF2 that found a state over 0.1 eV lower (3% of a mean formation energy) in 6 of them, by at most 0.8 eV. The larger ones among them had had about 50 to 65 starts on PET-MAD, where later ones have 112."], "adsorption_energy_eV": {"reaction": "CH3CH(CH3)OH(g) → CH3CH(CH3)OH*", "rev-vdW-DF2": -0.72, "r²SCAN+rVV10": -0.9, "optB88-vdW": -0.81, "RPBE": 0.09, "range": "0.99 eV, 157% of their mean size (0.18 eV without RPBE)", "signs": "differ, but only by RPBE's"}, "formation_energy_eV": {"reaction": "3 CH4(g) + H2O(g) → CH3CH(CH3)OH* + 3 H2(g)", "rev-vdW-DF2": 1.41, "r²SCAN+rVV10": 1.47, "optB88-vdW": 1.31, "RPBE": 2.68, "range": "1.37 eV, 80% of their mean size (0.16 eV without RPBE)", "signs": "agree"}, "desorption": {"about": "Whole, by detailed balance with an ideal gas, assuming that every collision sticks with no barrier, on 15 sites a nm². It may react sooner. The adsorbate's atoms vibrate harmonically on a rigid slab, with imaginary modes and those under 50 cm⁻¹ raised to that, which understates the entropy of what is loosely bound.", "°C": [200, 300, 400], "rev-vdW-DF2_zero_point_change_on_adsorbing_eV": 0.02, "free_energy_of_adsorption_at_10_Pa_eV": {"rev-vdW-DF2": [0.52, 0.76, 1.01], "r²SCAN+rVV10": [0.33, 0.58, 0.82], "optB88-vdW": [0.43, 0.68, 0.92]}, "log10_rate_constant_per_s": {"rev-vdW-DF2": [9.5, 10.7, 11.5], "r²SCAN+rVV10": [7.5, 9.1, 10.1], "optB88-vdW": [8.6, 9.9, 10.8], "range": [2.0, 1.6, 1.4]}, "unbound_at_this_structure_or_too_weakly_bound_for_a_rate_in": ["RPBE"]}, "in_rev-vdW-DF2": {"bonded": "O to 1 Ni", "bonds_to_the_slab_Å": {"O11–Ni(s)": [2.1]}, "own_bonds_Å": {"C1–C5": 1.51, "C5–C7": 1.52, "C5–O11": 1.47}, "bader_charge_e": 0.02, "bader_charges_e": {"C1": 0.03, "C5": 0.42, "C7": 0.02, "O11": -1.04}, "work_function_eV": {"clean": 5.33, "with_it": 4.26}, "d_band_centre_of_the_bonded_atoms_when_clean_eV": -1.46, "moment_of_the_cell_μB": {"clean": 41.45, "with_it": 41.33}, "largest_move_of_a_slab_atom_Å": 0.13, "wavenumbers_cm-1": "48 57 68 86 119 173 220 267 365 390 470 494 778 889 908 925 1063 1083 1152 1221 1300 1338 1358 1369 1419 1424 1444 1448 2795 2905 2937 2983 3002 3016 3022 3516", "poses_and_their_eV_above_it_on_the_structures_mesh": [["O to 1 Ni", 0.0], ["O to 1 Ni", 0.02]], "structure_Å": "C1 0.00 0.00 3.42; H2 0.86 0.18 4.09; H3 -0.93 0.28 3.94; H4 0.10 0.65 2.54; C5 -0.06 -1.45 3.01; H6 -0.93 -1.61 2.33; C7 -0.13 -2.43 4.16; H8 -0.17 -3.47 3.80; H9 0.74 -2.32 4.83; H10 -1.04 -2.25 4.75; O11 1.16 -1.72 2.22; H12 1.36 -2.68 2.28; Ni(s) 1.14 -1.54 0.13"}, "run_times": ["a search for a fragment's poses with the learned potential PET-MAD (76 atoms): 478 s on 16 vCPUs (AMD EPYC).", "relaxations with a learned potential, and not DFT (76 atoms): 29 s on one shared H100.", "rev-vdW-DF2 relaxation of a slab, 6 runs (64 to 76 atoms): 78 to 1,631 s each on 16 vCPUs (AMD EPYC, Intel Xeon).", "rev-vdW-DF2 single point on a slab, with a search for lower electronic states, 3 runs (64 to 76 atoms): 123 to 318 s each on 16 vCPUs (AMD EPYC, Intel Xeon).", "r²SCAN+rVV10 single point on a slab, with a search for lower electronic states, 2 runs (64 to 76 atoms): 546 to 859 s each on 16 vCPUs (AMD EPYC).", "optB88-vdW single point on a slab, with a search for lower electronic states, 2 runs (64 to 76 atoms): 165 to 463 s each on 16 vCPUs (AMD EPYC, Intel Xeon).", "RPBE single point on a slab, with a search for lower electronic states, 2 runs (64 to 76 atoms): 187 to 465 s each on 16 vCPUs (Intel Xeon).", "rev-vdW-DF2 force constants of an adsorbate by finite differences in the DFT code, 2 runs (76 atoms): 850 to 1,060 s each on 16 vCPUs (AMD EPYC)."]}